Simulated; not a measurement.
{"formula": "V(CO3)2", "space_group": "I-42d", "property": "effective masses", "method": {"name": "r²SCAN+U without spin–orbit coupling or phonons, as the bare bands' conductivity masses, averaged over each edge's carriers at 300 K", "program": "The DFT code and BoltzTraP2 26.3.1"}, "notes": ["A carrier's mass is the harmonic mean over directions.", "The distance to the next band is the least at one k-point, among the states within 0.1 eV of the edge.", "The masses are averaged over magnetic domains.", "The moments are held in their order, which a real crystal may have lost at 300 K. Another order, even of nearly the same energy, can halve or double a heavy mass.", "These masses can depend strongly on the U, and with the same U two codes differed by a quarter in one of our tests. Real carriers in such a crystal may hop as small polarons, which are left out.", "Coordinates of k are in the reciprocal axes of the conventional cell.", "The remaining notes are on the crystal's structure and ground state.", "r²SCAN+U can choose the wrong magnetic order, or give one to a crystal that really has none.", "A U can give moments to a compound with one d electron that really has none, as it does the metal SrVO₃, and VO₂, whose ions really pair."], "caution": "Some of these results are doubtful; see the notes after them.", "values": {"electron_mass_mₑ": 1.3, "electron_masses_by_direction_mₑ": {"in the ab plane": 1.3, "along c": 1.2}, "electron_density_of_states_mass_mₑ": 1.2, "effective_density_of_conduction_states_at_300_K_per_cm3": 3.3e+19, "conduction_bottom_at": "Γ", "distance_to_the_next_conduction_band_of_its_spin_eV": 0.41, "hole_mass_mₑ": 19, "hole_masses_by_direction_mₑ": {"in the ab plane": 20, "along c": 17}, "hole_density_of_states_mass_mₑ": 16, "effective_density_of_valence_states_at_300_K_per_cm3": 1.5e+21, "valence_top_at": "zone-boundary point k = (0.5, 0, 0.5)", "distance_to_the_next_valence_band_of_its_spin_eV": 0.0}, "structure": {"cell": {"a": 9.779, "c": 8.969}, "sites": [["V", "8d", 0.2134, 0.25, 0.125], ["C", "16e", 0.0507, 0.202, 0.8488], ["O", "16e", 0.0673, 0.7009, 0.462], ["O", "16e", 0.0648, 0.2043, 0.9895], ["O", "16e", 0.1554, 0.1961, 0.7626]], "relaxed_in": "r²SCAN+U (U = 1 eV on V)", "starting_structure": "a calculated one from the Alexandria database"}, "ground_state": {"method": "r²SCAN+U", "program": "dft", "energy_above_hull_meV_per_atom": 73, "magnetic_order": "antiferromagnetic"}, "notes_on_the_results": {"notes": ["The valence band comes within 0.02 eV of its top at Γ too.", "The gap of these bands, 0.91 eV, is well under HSE06's, 2.34, but HSE06 can overstate the gaps of such compounds, so either may be the nearer.", "The remaining notes are on the crystal's structure and ground state.", "Another structure of this formula, one from the Materials Project in space group P2_1/c, lies 20 meV per atom below the crystal."], "on_the_method": {"known_error": "We have no test on magnets or on bands as narrow as its holes', whose masses depend strongly on the functional and the U, and whose real carriers often hop as small polarons."}}, "run_times": {"this_property": ["r²SCAN+U single point with band energies, 5 runs (36 atoms, 5×5×5 k-mesh, spin-polarised): from 1.7 min to 4.2 min (both of those: bands at 320 k-points) on 16 vCPUs, summing to 16 min.", "BoltzTraP2, band interpolation and Boltzmann transport (36 atoms, 8 bands, 360 irreducible k-points): 5 s on 4 vCPUs (AMD EPYC).", "Together these used 4.3 vCPU-hours."]}}